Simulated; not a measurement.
{"step": "AlCpCl* → Al(Cp)* + Cl*", "abbreviations": {"Cp": "cyclopentadienyl, C5H5"}, "face": "Al₃Ta(110)", "about": "Part of a network of reactions for the thermal atomic layer deposition of Al3Ta on itself. The slab was cut from the crystal at rev-vdW-DF2's lattice (a = 3.846, c = 8.550 Å), and is 8.1 Å thick, with its lowest 57% of atoms held and Al outermost. In rev-vdW-DF2 it had the lowest surface energy of 23 endings of 9 low-index faces that aren't polar, each in its smallest cell, at chemical potentials midway between those of the film's equilibria with its two neighbouring solids. In rev-vdW-DF2's tests of this slab with Cl, CO and an adatom, a finer k-mesh than the energies' moved an energy of adsorption by up to 0.01 eV (0.7%), a wider cell (where the site was the same) by 0.01 eV (0.6%), and more held layers by 0.04 eV (2.3%), where the percentages are of those energies' mean size.", "method": "Plane-wave PAW DFT in our DFT code. rev-vdW-DF2 made the structures and vibrations, from starts that learned potentials proposed, and r²SCAN+rVV10, optB88-vdW and RPBE are single points on those structures. optB88-vdW is close kin to rev-vdW-DF2, so their agreement shows little, and RPBE has no dispersion, so it binds large fragments too weakly. A star marks what is adsorbed. Each fragment is alone in its cell on a clean face, where a film that grows is crowded and rough. Energies are electronic, with no zero-point energy unless they say so. The slab is Al66Ta18, with its lowest 48 atoms held, in a cell of 1.40 nm² by 25 Å, with a dipole correction. Its k-mesh is 2×2 shifted for structures and 3×3 for energies, which are extrapolated from a Gaussian smearing of 0.2 eV. Each energy had a search for lower electronic states. rev-vdW-DF2's also tested for a magnet, and the other methods have spin only where it found one. Wavenumbers are with the slab held still, so by the reduced mass the stretch of a bond to one of its atoms is too low, by up to about half where that atom is much the lighter. Reactants and products are each at their lowest found, and apart, from runs that aren't among those timed here. Atoms count as bonded within 1.22 times the sum of their covalent radii plus 0.1 Å, and hollows of different stacking aren't told apart.", "search": "The learned potential PET-MAD began 18 scans and 40 guesses with the bonds half made, and refined the lowest, which it also tried at 24 other places. Another learned potential climbed from 32 copies of the lowest tops. DFT tried 3 of the lowest paths, and a lower one may exist. Moves between sites and conformers are taken to be faster than the step. One calculator jumped between all these structures, which is the likely cause of any warning on its trajectory's energy.", "known_errors": ["Against 15 barriers of small molecules on Ru, Rh, Ir and NiAl, derived from measurements (three are those of functionals that match molecular beams, one of them RPBE), the mean absolute error was 0.41 eV (46% of the mean size) in rev-vdW-DF2, 0.50 (55%) in r²SCAN+rVV10, 0.35 (39%) in optB88-vdW and 0.16 (18%) in RPBE. On average rev-vdW-DF2 put the 7 from the gas 0.56 eV (77%) too low, the 5 splittings on the surface 0.29 eV (31%) too low and the 3 recombinations 0.28 eV (22%) too high. In rev-vdW-DF2, 29 differences between them of over 0.2 eV (0.87 on average) were 58% off, and 86% had the right sign. So rev-vdW-DF2 missed our pass mark (0.2 eV and 25%, with differences under 50% off and 85% right in sign). RPBE met it. Trends between faces are barely tested. No measured case had a halogen, a precursor or a large ligand, or was on Mo or a silicide.", "In all 26 whole reactions that were checked against tabulated enthalpies (of metal halides, carbonyls and RuO₄), all four methods put the way from the gaseous precursor to the film too far uphill, by a mean 1.6 to 1.9 eV a molecule (47% to 57% of the mean size). Their spread doesn't show this error, and how it's shared among the steps is unknown.", "A random 162 steps were searched again on PET-MAD alone, about three times as hard and from another seed. In rev-vdW-DF2 its top was over 0.1 eV lower (about 14% of a typical barrier) in 24, and that much higher in 11. Only 10 of the lower ones were converged saddles that lead to the products, and those were at most 0.5 eV lower.", "As a test of the program alone, VASP made r²SCAN+rVV10 single points on the same structures for 1099 steps of smaller fragments without spin. Its barriers differed from our DFT code's by a mean 0.004 eV (0.6% of their mean size), and by at most 0.03."], "outcome": "The top is a saddle that was converged on DFT's forces, with a negative curvature along its mode. DFT relaxations from its two sides gave the structures before and after it. Those could stop at 0.05 eV/Å, so either may be a shelf and no true minimum.", "top_above_the_reactants_eV": {"rev-vdW-DF2": 0.32, "r²SCAN+rVV10": 0.41, "optB88-vdW": 0.31, "RPBE": 0.35, "range": "0.10 eV, 29% of their mean size (0.10 eV without RPBE)"}, "reaction_energy_eV": {"rev-vdW-DF2": 0.38, "r²SCAN+rVV10": 0.49, "optB88-vdW": 0.36, "RPBE": 0.33, "range": "0.16 eV, 41% of their mean size (0.13 eV without RPBE)", "signs": "agree"}, "rates": {"about": "By transition-state theory, at kT/h over the highest in free energy of the top and the two sides, with no tunnelling, diffusion or count of equivalent paths. Where two fragments meet, a constant is per site, and is to be multiplied by both coverages. The adsorbate's atoms vibrate harmonically on a rigid slab, with imaginary modes and those under 50 cm⁻¹ raised to that, which understates the entropy of what is loosely bound.", "°C": [200, 300, 400], "forward": {"rev-vdW-DF2_zero_point_change_to_the_top_eV": -0.01, "rev-vdW-DF2_prefactor_over_the_top_at_300_°C_per_s": "2.2e+12", "log10_rate_constant_per_s": {"rev-vdW-DF2": [9.0, 9.6, 10.0], "r²SCAN+rVV10": [8.0, 8.8, 9.3], "optB88-vdW": [9.1, 9.7, 10.1], "RPBE": [8.8, 9.4, 9.9], "range": [1.1, 0.9, 0.8], "range_without_RPBE": [1.1, 0.9, 0.8]}}, "backward": {"rev-vdW-DF2_zero_point_change_to_the_top_eV": 0.0, "rev-vdW-DF2_prefactor_over_the_top_at_300_°C_per_s": "1.7e+12", "log10_rate_constant_per_s": {"rev-vdW-DF2": [12.8, 12.7, 12.6], "r²SCAN+rVV10": [13.0, 12.8, 12.8], "optB88-vdW": [12.8, 12.7, 12.6], "RPBE": [12.0, 12.1, 12.1], "range": [1.0, 0.7, 0.7], "range_without_RPBE": [0.2, 0.1, 0.2]}}}, "in_rev-vdW-DF2": {"apart": {"AlCpCl*": "Al to 4 Al and 1 Ta; Cl to 1 Al", "Al(Cp)*": "Al to 4 Al and 1 Ta", "Cl*": "Cl to 2 Al"}, "along_the_path": {"before": {"eV_against_the_top_on_the_structures_mesh": -0.37, "parting_Al1–Cl12_Å": 2.32, "bonded": "Al to 4 Al and 1 Ta; Cl to 1 Al"}, "top": {"eV_against_the_top_on_the_structures_mesh": 0.0, "parting_Al1–Cl12_Å": 3.27, "bonded": "Al to 3 Al and 1 Ta; Cl to 2 Al"}, "after": {"eV_against_the_top_on_the_structures_mesh": -0.02, "parting_Al1–Cl12_Å": 3.61, "bonded": "Al to 3 Al and 1 Ta; Cl to 2 Al"}}, "at_the_top": {"bonds_to_the_slab_Å": {"Al1–Al(s)": [2.54, 2.8, 2.95], "Al1–Ta(s)": [2.59], "Cl12–Al(s)": [2.34, 2.76]}, "own_bonds_Å": {"Al1–C4": 2.1, "C2–C4": 1.45, "C4–C6": 1.44, "C6–C8": 1.4, "C2–C10": 1.4, "C8–C10": 1.44}, "bader_charge_e": -0.9, "bader_charges_e": {"Al1": 0.68, "C2": -0.13, "C4": -0.48, "C6": -0.08, "C8": -0.16, "C10": -0.18, "Cl12": -0.85}, "work_function_eV": {"clean": 4.01, "with_it": 3.91}, "d_band_centre_of_the_bonded_atoms_when_clean_eV": 0.47, "largest_move_of_a_slab_atom_Å": 0.38, "wavenumbers_cm-1": "52i 60 63 68 93 130 143 191 214 218 221 406 581 614 738 748 768 817 819 855 878 972 988 1043 1052 1094 1234 1309 1362 1393 1442 3081 3105 3113 3123 3138", "structure_Å": "Al1 0.00 0.00 1.25; C2 0.95 1.82 2.88; H3 2.00 1.58 3.00; C4 -0.15 0.91 3.14; H5 -0.08 0.03 3.79; C6 -1.37 1.67 2.96; H7 -2.37 1.28 3.11; C8 -1.02 2.96 2.55; H9 -1.71 3.79 2.40; C10 0.41 3.05 2.50; H11 0.98 3.96 2.31; Cl12 -2.74 -1.54 2.18; Ta(s) -0.40 0.38 -1.28; Al(s) 1.08 -2.08 0.26; Al(s) -1.70 -1.90 0.10; Al(s) 1.01 2.48 0.01; Al(s) -4.45 -1.85 0.04"}}, "notes": ["In rev-vdW-DF2, r²SCAN+rVV10, optB88-vdW the top lies below the reactants or the products, so the barrier is only the rise to the higher of those."], "run_times": ["a search for a fragment's poses with the learned potential PET-MAD (96 atoms): 706 s on 16 vCPUs (AMD EPYC).", "a search for a step's saddles with the learned potential PET-MAD (96 atoms): 1,459 s on 16 vCPUs (AMD EPYC).", "rev-vdW-DF2 search for a saddle and its ends in our DFT code, with the learned potential PET-MAD choosing the steps, 2 runs (96 atoms): 189 to 931 s each on 16 vCPUs (AMD EPYC, Intel Xeon).", "rev-vdW-DF2 relaxation of a slab in our DFT code (84 atoms): 35 s on 16 vCPUs (AMD EPYC).", "rev-vdW-DF2 single point on a slab in our DFT code, with a search for lower electronic states, 3 runs (84 to 96 atoms): 18 to 240 s each on 16 vCPUs (AMD EPYC).", "r²SCAN+rVV10 single point on a slab in our DFT code, with a search for lower electronic states, 2 runs (84 to 96 atoms): 126 to 157 s each on 16 vCPUs (AMD EPYC).", "optB88-vdW single point on a slab in our DFT code, with a search for lower electronic states, 2 runs (84 to 96 atoms): 29 to 65 s each on 16 vCPUs (AMD EPYC).", "RPBE single point on a slab in our DFT code, with a search for lower electronic states, 2 runs (84 to 96 atoms): 28 to 39 s each on 16 vCPUs (AMD EPYC).", "searches for saddles and their ends with a learned potential, and not DFT (96 atoms): 21 s on one shared H100.", "rev-vdW-DF2 force constants of an adsorbate by finite differences in our DFT code, 2 runs (96 atoms): 571 to 757 s each on 16 vCPUs (AMD EPYC)."]}